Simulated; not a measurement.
{"step": "CH2CCH2* → CH2CCH* + H*", "face": "NiAl(100)", "about": "Part of a network of reactions for the thermal atomic layer deposition of NiAl on itself. The slab was cut from the crystal at rev-vdW-DF2's lattice (a = 2.881 Å), and is 8.6 Å thick, with its lowest 57% of atoms held and Al outermost. In rev-vdW-DF2 its surface energy is 26% above that of the lowest face that was tried, (110), at chemical potentials midway between those of the film's equilibria with its two neighbouring solids. In rev-vdW-DF2's tests of this slab with Cl, CO and an adatom, a finer k-mesh than the energies' moved an energy of adsorption by up to 0.02 eV (1.4%), a wider cell (where the site was the same) by 0.007 eV (0.4%), and more held layers by 0.03 eV (1.9%), where the percentages are of those energies' mean size.", "method": "Plane-wave PAW DFT in our DFT code. rev-vdW-DF2 made the structures and vibrations, from starts that learned potentials proposed, and r²SCAN+rVV10, optB88-vdW and RPBE are single points on those structures. optB88-vdW is close kin to rev-vdW-DF2, so their agreement shows little, and RPBE has no dispersion, so it binds large fragments too weakly. A star marks what is adsorbed. Each fragment is alone in its cell on a clean face, where a film that grows is crowded and rough. Energies are electronic, with no zero-point energy unless they say so. The slab is Al48Ni36, with its lowest 48 atoms held, in a cell of 1.00 nm² by 25 Å, with a dipole correction. Its k-mesh is 2×2 shifted for structures and 3×3 shifted for energies, which are extrapolated from a Gaussian smearing of 0.2 eV. Each energy had a search for lower electronic states. rev-vdW-DF2's also tested for a magnet, and the other methods have spin only where it found one. Wavenumbers are with the slab held still, so by the reduced mass the stretch of a bond to one of its atoms is too low, by up to about half where that atom is much the lighter. Reactants and products are each at their lowest found, and apart, from runs that aren't among those timed here. Free molecules and solids were relaxed in rev-vdW-DF2 too, in cells and meshes of their own, and each method has one cutoff for them and the slab. Atoms count as bonded within 1.22 times the sum of their covalent radii plus 0.1 Å, and hollows of different stacking aren't told apart.", "search": "The learned potential PET-MAD began 18 scans and 40 guesses with the bonds half made, and refined the lowest, which it also tried at 24 other places. Another learned potential climbed from 32 copies of the lowest tops. DFT tried 1 of the lowest paths, and a lower one may exist. Moves between sites and conformers are taken to be faster than the step. One calculator jumped between all these structures, which is the likely cause of any warning on its trajectory's energy.", "known_errors": ["Against 15 barriers of small molecules on Ru, Rh, Ir and NiAl, derived from measurements (three are those of functionals that match molecular beams, one of them RPBE), the mean absolute error was 0.41 eV (46% of the mean size) in rev-vdW-DF2, 0.50 (55%) in r²SCAN+rVV10, 0.35 (39%) in optB88-vdW and 0.16 (18%) in RPBE. On average rev-vdW-DF2 put the 7 from the gas 0.56 eV (77%) too low, the 5 splittings on the surface 0.29 eV (31%) too low and the 3 recombinations 0.28 eV (22%) too high. In rev-vdW-DF2, 29 differences between them of over 0.2 eV (0.87 on average) were 58% off, and 86% had the right sign. So rev-vdW-DF2 missed our pass mark (0.2 eV and 25%, with differences under 50% off and 85% right in sign). RPBE met it. Trends between faces are barely tested. No measured case had a halogen, a precursor or a large ligand, or was on Mo or a silicide.", "A random 162 steps were searched again on PET-MAD alone, about three times as hard and from another seed. In rev-vdW-DF2 its top was over 0.1 eV lower (about 14% of a typical barrier) in 24, and that much higher in 11. Only 10 of the lower ones were converged saddles that lead to the products, and those were at most 0.5 eV lower.", "As a test of the program alone, VASP made r²SCAN+rVV10 single points on the same structures for 1099 steps of smaller fragments without spin. Its barriers differed from our DFT code's by a mean 0.004 eV (0.6% of their mean size), and by at most 0.03."], "outcome": "The top is a saddle that was converged on DFT's forces, with a negative curvature along its mode. DFT relaxations from its two sides gave the structures before and after it. Those could stop at 0.05 eV/Å, so either may be a shelf and no true minimum.", "top_above_the_reactants_eV": {"rev-vdW-DF2": 1.01, "r²SCAN+rVV10": 1.1, "optB88-vdW": 1.0, "RPBE": 1.12, "range": "0.12 eV, 11% of their mean size (0.10 eV without RPBE)"}, "top_above_the_free_molecule_eV": {"rev-vdW-DF2": -1.81, "r²SCAN+rVV10": -1.96, "optB88-vdW": -1.84, "RPBE": -0.92, "range": "1.04 eV, 64% of their mean size (0.15 eV without RPBE)", "signs": "agree"}, "reaction_energy_eV": {"rev-vdW-DF2": -0.18, "r²SCAN+rVV10": -0.18, "optB88-vdW": -0.24, "RPBE": -0.1, "range": "0.14 eV, 80% of their mean size (0.06 eV without RPBE)", "signs": "agree"}, "rates": {"about": "By transition-state theory, at kT/h over the highest in free energy of the top and the two sides, with no tunnelling, diffusion or count of equivalent paths. Where two fragments meet, a constant is per site, and is to be multiplied by both coverages. The adsorbate's atoms vibrate harmonically on a rigid slab, with imaginary modes and those under 50 cm⁻¹ raised to that, which understates the entropy of what is loosely bound.", "°C": [200, 300, 400], "forward": {"rev-vdW-DF2_zero_point_change_to_the_top_eV": -0.16, "rev-vdW-DF2_prefactor_over_the_top_at_300_°C_per_s": "6.7e+12", "log10_rate_constant_per_s": {"rev-vdW-DF2": [3.6, 5.3, 6.5], "r²SCAN+rVV10": [2.7, 4.5, 5.8], "optB88-vdW": [3.8, 5.4, 6.5], "RPBE": [2.6, 4.4, 5.7], "range": [1.2, 1.0, 0.8], "range_without_RPBE": [1.1, 0.9, 0.7]}}, "backward": {"rev-vdW-DF2_zero_point_change_to_the_top_eV": -0.03, "rev-vdW-DF2_prefactor_over_the_top_at_300_°C_per_s": "8.8e+12", "log10_rate_constant_per_s": {"rev-vdW-DF2": [0.5, 2.7, 4.2], "r²SCAN+rVV10": [-0.5, 1.9, 3.5], "optB88-vdW": [0.0, 2.3, 3.9], "RPBE": [0.2, 2.5, 4.1], "range": [1.0, 0.8, 0.7], "range_without_RPBE": [1.0, 0.8, 0.7]}}, "from_the_gas": {"about": "Of an ideal gas that is trapped at every collision, and then either leaves or takes this step, on 15 sites a nm².", "collisions_per_site_and_s_at_10_Pa": [13000.0, 12000.0, 11000.0], "log10_chance_per_collision": {"rev-vdW-DF2": [0.0, 0.0, 0.0], "r²SCAN+rVV10": [0.0, 0.0, 0.0], "optB88-vdW": [0.0, 0.0, 0.0], "RPBE": [0.0, 0.0, 0.0], "range": [0.0, 0.0, 0.0], "range_without_RPBE": [0.0, 0.0, 0.0]}}}, "in_rev-vdW-DF2": {"apart": {"CH2CCH2*": "C to 1 Al (×3)", "CH2CCH*": "C to 2 Al (×2); C to 1 Al", "H*": "H to 1 Al"}, "along_the_path": {"before": {"eV_against_the_top_on_the_structures_mesh": -1.0, "parting_C1–H2_Å": 1.1, "bonded": "C to 1 Al (×3)"}, "top": {"eV_against_the_top_on_the_structures_mesh": 0.0, "parting_C1–H2_Å": 1.67, "bonded": "C to 1 Al (×2); H to 1 Al; C to 2 Al"}, "after": {"eV_against_the_top_on_the_structures_mesh": -0.43, "parting_C1–H2_Å": 2.74, "bonded": "C to 1 Al (×2); H to 1 Al; C to 2 Al"}}, "at_the_top": {"bonds_to_the_slab_Å": {"C1–Al(s)": [2.0], "H2–Al(s)": [1.68], "C4–Al(s)": [2.01, 2.4], "C5–Al(s)": [2.11]}, "own_bonds_Å": {"C1–H3": 1.1, "C1–C4": 1.43, "C4–C5": 1.44, "C5–H6": 1.1, "C5–H7": 1.1}, "bader_charge_e": -2.36, "bader_charges_e": {"C1": -0.68, "H2": -0.5, "H3": 0.04, "C4": -0.75, "C5": -0.51, "H6": 0.02, "H7": 0.01}, "work_function_eV": {"clean": 4.22, "with_it": 4.18}, "largest_move_of_a_slab_atom_Å": 0.15, "wavenumbers_cm-1": "926i 178 193 236 343 396 443 586 653 719 810 858 948 1049 1117 1251 1398 1528 2958 2959 3034", "structure_Å": "C1 0.00 0.00 1.71; H2 1.64 -0.31 1.62; H3 0.26 0.32 2.73; C4 -0.61 -1.29 1.55; C5 -0.05 -2.48 2.13; H6 0.77 -2.37 2.84; H7 -0.73 -3.31 2.35; Al(s) -0.27 1.11 0.06; Al(s) 2.15 -0.47 0.03; Al(s) -1.89 -1.31 0.01; Al(s) 0.49 -2.88 0.12"}}, "notes": ["No barrier was sought between the gas and its adsorbed state."], "run_times": ["a search for a fragment's poses with the learned potential PET-MAD (91 atoms): 452 s on 16 vCPUs (AMD EPYC).", "a search for a step's saddles with the learned potential PET-MAD (91 atoms): 663 s on 16 vCPUs (AMD EPYC).", "rev-vdW-DF2 search for a saddle and its ends in our DFT code, with the learned potential PET-MAD choosing the steps (91 atoms): 370 s on 16 vCPUs (AMD EPYC).", "rev-vdW-DF2 relaxation of a slab in our DFT code (84 atoms): 53 s on 16 vCPUs (Intel Xeon).", "rev-vdW-DF2 single point on a slab in our DFT code, with a search for lower electronic states, 3 runs (84 to 91 atoms): 25 to 516 s each on 16 vCPUs (AMD EPYC, Intel Xeon).", "r²SCAN+rVV10 single point on a slab in our DFT code, with a search for lower electronic states, 2 runs (84 to 91 atoms): 192 to 214 s each on 16 vCPUs (AMD EPYC, Intel Xeon).", "optB88-vdW single point on a slab in our DFT code, with a search for lower electronic states, 2 runs (84 to 91 atoms): 37 to 47 s each on 16 vCPUs (AMD EPYC, Intel Xeon).", "RPBE single point on a slab in our DFT code, with a search for lower electronic states, 2 runs (84 to 91 atoms): 32 to 58 s each on 16 vCPUs (AMD EPYC, Intel Xeon).", "searches for saddles and their ends with a learned potential, and not DFT (91 atoms): 6 s on one shared H100.", "rev-vdW-DF2 force constants of an adsorbate by finite differences in our DFT code, 2 runs (91 atoms): 295 to 533 s each on 16 vCPUs (AMD EPYC, Intel Xeon)."]}